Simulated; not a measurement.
{"formula": "Ta3Fe8In", "space_group": "P3m1", "property": "electric field gradients and quadrupole couplings", "method": {"name": "r²SCAN", "program": "dft", "known_error": "In our tests on 74 crystals, none a known magnet or with a U, 83 quadrupole couplings lay typically 10% from the measured ones, but small ones can be far off, and in four salts with nearly degenerate d orbitals Fe's Mössbauer splittings were mostly 1.6 to 3 times too large."}, "notes": ["The gradients are for atoms at rest. Vzz is the tensor's principal value of largest size. A coupling is the size of eQVzz/h, for the isotope's tabulated quadrupole moment Q (Stone, IAEA, INDC(NDS)-0833, 2021). A site's number counts its element's sites in the structure's order.", "Spin–orbit coupling is left out, which can move the gradients at and beside Ta and In. In our tests it moved some heavy elements' by next to nothing, and Bi's in Bi₂Se₃ by over half.", "The gradients are those of the magnetic state, whose order, uneven filling of the orbitals or slight distortion can give a site a gradient or an asymmetry that the structure's symmetry forbids. Where it makes a site's atoms differ, the largest is given. An NQR line leaves out the hyperfine field of that order, which would split it.", "The remaining notes are on the crystal's structure and ground state.", "r²SCAN puts the magnetic metals Cr, Fe and Co too low in energy beside many of their compounds, so one that has been made can seem unstable, most of all where that element is among its competing phases.", "r²SCAN can give a metal moments that are too large, or that the real one lacks, and can choose the wrong order."], "structure": {"cell": {"a": 4.878, "c": 7.935}, "sites": [["Ta", "1a", 0, 0, 0], ["Ta", "1a", 0, 0, 0.3765], ["Ta", "1b", "1/3", "2/3", 0.4952], ["Fe", "1c", "2/3", "1/3", 0.4353], ["Fe", "1c", "2/3", "1/3", 0.9362], ["Fe", "3d", 0.4976, 0.5024, 0.1898], ["Fe", "3d", 0.8351, 0.1649, 0.6821], ["In", "1b", "1/3", "2/3", 0.8745]], "relaxed_in": "r²SCAN", "starting_structure": "a calculated one, made by putting other elements into a structure from the Materials Project or the Crystallography Open Database and relaxing it with the learned potential PET-OMat"}, "values": {"sites": {"Ta1": {"Vzz_1e21_V_per_m2": -7.28, "asymmetry": 0.0, "isotope": "181Ta", "quadrupole_coupling_size_MHz": 558, "highest_NQR_line_MHz": 120}, "Ta2": {"Vzz_1e21_V_per_m2": -2.82, "asymmetry": 0.0, "isotope": "181Ta", "quadrupole_coupling_size_MHz": 216, "highest_NQR_line_MHz": 46.3}, "Ta3": {"Vzz_1e21_V_per_m2": 5.74, "asymmetry": 0.0, "isotope": "181Ta", "quadrupole_coupling_size_MHz": 440, "highest_NQR_line_MHz": 94.2}, "Fe1": {"Vzz_1e21_V_per_m2": -6.32, "asymmetry": 0.0}, "Fe2": {"Vzz_1e21_V_per_m2": -8.01, "asymmetry": 0.0}, "Fe3": {"Vzz_1e21_V_per_m2": -4.85, "asymmetry": 0.19}, "Fe4": {"Vzz_1e21_V_per_m2": -6.39, "asymmetry": 0.53}, "In": {"Vzz_1e21_V_per_m2": 1.17, "asymmetry": 0.0, "Vzz_axis": "along c (towards a neighbouring Ta)", "isotope": "115In", "quadrupole_coupling_size_MHz": 21.8, "highest_NQR_line_MHz": 3.64}}}, "ground_state": {"method": "r²SCAN", "program": "dft", "energy_above_hull_meV_per_atom": 23, "magnetic_order": "ferrimagnetic"}, "notes_on_the_results": {"notes": ["By Löwdin's projections, In's p orbital along the axis of Vzz holds 0.95 electrons, and the two across it 0.97 each on average. These counts move charge from anions to cations, so they compare only between sites with like neighbours, and to about 0.03 electron. In our tests an imbalance of under 0.2 electron followed the gradient poorly.", "At Ta1, Ta2, Ta3, Fe1, Fe2, Fe3 and Fe4, a coarser mesh of k-points may change the gradient by up to a quarter, or by 0.04 × 10²¹ V/m² where it is small."]}, "run_times": {"this_property": ["r²SCAN single point with electric field gradients, 2 runs (12 atoms, spin-polarised): 56 s (700 k-points) and 93 s (1,352 k-points) on 16 vCPUs (AMD EPYC).", "r²SCAN single point (12 atoms, 800 k-points, spin-polarised): 1.7 min on 16 vCPUs (AMD EPYC).", "Together these used 67 vCPU-minutes."]}}